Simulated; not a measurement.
{"material": "amorphous SiO₂/largely crystalline HfO₂ with an oxide layer of 75% Ca and 25% Li", "family": "dipole layers between amorphous silica and largely crystalline hafnia", "design": {"dopant": "Ca", "codopant": "Li", "share": 25}, "added_cations_1e14_per_cm2": {"Ca": 5.44, "Li": 1.81}, "method": "Learned potentials made this structure. NEP89 quenched the two films, and PET-MAD relaxed them, and then, with every mass set to 25 u, melted the middle of the stack at 5000 K, held it at 3200 K for 4.5 ps, cooled it to 1400 K in 9 ps and then to 100 K, and relaxed it. r²SCAN at 500 eV (PAW, Γ point, dipole correction) then relaxed it for up to 12 steps, towards 0.12 eV/Å. Atoms tagged 0 stayed where the potentials put them, and those tagged 2 moved as one body. The undoped stacks' and crystalline oxides' values were calculated beforehand in the DFT code, with the same PAW files. A threshold shift is the vacuum step of a blank, which is the same stack with a layer of HfO₂, less this stack's.", "check_against_measurements": "This method missed its check: for six elements, differences between mean shifts were 0.32 V off, where 0.25 was allowed and predicting no change gives 0.44. That supports a large change's direction, and not its size. The other quantities are unchecked. No measured shift was compared for Ca. No measured shift was compared for Li.", "limits": "There is no silicon channel, gate metal or fixed charge, and the layer was put at the interface by hand. The potentials have no explicit long-range electrostatics. PET-MAD's energies favour large dipoles more than r²SCAN's do, so it probably exaggerates differences between layers. The slab's free faces can set its gap. The melt's height is fixed by an assumed volume for each oxide, which the added thickness mostly repeats.", "note": "This is one small glass. Its step scatters from glass to glass by 0.6 to 1.2 V, depending on the layer, so only the mean of many is a prediction. A state's shares are as the DFT code divides it among the atoms, and another division would give other shares.", "zero_of_the_shifts": "The blank only adds HfO₂ to HfO₂, which should shift nothing, yet its vacuum step lies 0.26 ± 0.05 V from that of the stack with no layer, for an unknown cause. So the zero of these shifts is unsure by about that much, and those from the blank were mostly more negative than the measured ones.", "threshold_shift_of_all_cells_V": {"mean": -0.834, "standard_error": 0.082, "cells": 124, "mean_from_the_stack_with_no_layer": -0.563}, "r2SCAN": {"vacuum_step_hafnia_less_silica_eV": -0.528, "slab_gap_eV": 4.325, "highest_filled_state_shares": {"Si": 0.0, "O": 0.95, "Hf": 0.05, "Ca": 0.0, "Li": 0.0}, "lowest_empty_state_shares": {"Si": 0.11, "O": 0.65, "Hf": 0.08, "Ca": 0.14, "Li": 0.02}, "threshold_shift_V": -1.564, "largest_force_left_eV_per_angstrom": 0.074, "dopants": {"Ca": {"effective_coordination_number": 4.69, "oxygen_bond_angstrom": 2.357, "share_of_its_oxygens_on_Si": 0.44, "share_of_its_oxygens_on_Hf": 0.68}, "Li": {"effective_coordination_number": 3.04, "oxygen_bond_angstrom": 1.883, "share_of_its_oxygens_on_Si": 0.33, "share_of_its_oxygens_on_Hf": 0.67}}, "Si_O_Si_bridges": 42, "oxygens_on_one_Si": 12, "O_O_bonds": 0}, "structure_from_the_learned_potentials": {"cell_angstrom": [10.5, 10.5, 29.0], "elements": "Si O Si Si Si O O O O Si O O Si O O O O O Si O O Si O O Si Si O Si O Si O O O O Si O O Si O Si O O O Si Si O Si Si Si O Si O O O Si O O O O O O O O Si O O O O O Si O O O Hf Hf Hf Hf Hf Hf O Hf O Hf O O O O O Hf Hf O O O O Hf O O O Hf O O O O O Hf O O O O Hf Hf Hf Hf O O O O O O O O Hf O Hf O O O Hf O O O O Hf O O O O Hf O Hf O O Hf O Ca O Ca Ca Li O O O O Ca Ca O Ca O Li", "tags": "111101100011101111100011001001100010010001111001001111000110010000110111121221211111212122211222211112121211212212112211112112211122112222221222111111111111111", "positions_angstrom": [[1.251, 6.089, 15.213], [0.264, 10.11, 11.582], [5.67, 8.857, 11.202], [2.63, 7.902, 9.581], [8.864, 7.868, 6.612], [10.332, 2.172, 12.119], [0.983, 4.68, 12.02], [5.533, 2.681, 6.95], [7.373, 4.471, 6.31], [2.384, 2.802, 9.166], [2.321, 5.661, 14.115], [9.302, 4.133, 10.624], [5.165, 5.998, 11.796], [10.433, 10.126, 8.841], [3.22, 9.406, 9.394], [8.967, 1.158, 10.134], [8.989, 7.981, 10.788], [3.333, 1.673, 9.989], [7.96, 7.583, 9.673], [9.747, 3.645, 5.661], [7.304, 3.575, 8.754], [9.928, 2.061, 6.041], [4.697, 7.591, 11.543], [2.681, 3.068, 13.089], [4.35, 5.27, 9.07], [6.373, 3.944, 7.46], [1.938, 7.894, 11.034], [0.784, 9.171, 7.829], [3.167, 4.187, 8.951], [5.665, 1.514, 14.639], [4.361, 0.9, 13.922], [6.188, 0.344, 5.931], [8.029, 0.079, 7.776], [1.421, 7.861, 8.514], [0.172, 3.502, 11.232], [2.064, 2.247, 7.702], [4.922, 0.519, 8.284], [7.523, 9.907, 13.425], [10.311, 8.581, 6.692], [8.949, 4.845, 6.443], [3.718, 6.763, 9.149], [3.811, 5.159, 12.239], [0.042, 7.232, 18.561], [8.471, 4.607, 9.3], [4.072, 0.234, 9.598], [1.906, 10.106, 7.145], [2.13, 1.106, 6.569], [9.636, 0.758, 11.58], [5.07, 1.144, 6.784], [5.334, 5.141, 7.801], [1.221, 8.864, 12.147], [0.307, 7.828, 13.026], [4.978, 10.338, 10.893], [7.744, 5.953, 9.792], [7.746, 10.481, 6.171], [3.649, 1.097, 5.985], [9.071, 6.394, 5.938], [5.284, 5.109, 10.384], [8.353, 0.447, 12.511], [9.815, 1.931, 7.67], [0.899, 1.515, 5.57], [2.272, 9.594, 13.111], [9.45, 4.824, 8.0], [9.256, 0.728, 8.609], [8.181, 7.773, 8.098], [7.981, 8.925, 5.731], [6.483, 5.929, 12.659], [6.272, 9.231, 12.653], [8.751, 1.072, 5.454], [2.412, 4.625, 12.882], [6.565, 8.421, 9.96], [1.049, 2.999, 9.983], [3.724, 6.387, 17.928], [6.981, 9.119, 23.117], [5.16, 2.316, 18.168], [8.731, 6.535, 22.018], [5.228, 1.283, 22.016], [3.563, 10.207, 19.383], [5.229, 6.532, 22.019], [5.207, 1.098, 19.849], [6.921, 10.214, 19.438], [5.286, 3.768, 19.648], [10.328, 8.733, 14.793], [2.18, 8.948, 18.678], [1.728, 10.414, 23.487], [8.688, 3.838, 19.783], [10.484, 5.126, 21.539], [10.288, 5.482, 14.8], [10.48, 9.122, 23.118], [1.729, 6.533, 22.023], [10.476, 10.376, 21.534], [1.862, 1.024, 19.829], [0.316, 3.472, 18.361], [3.477, 10.371, 21.532], [10.48, 3.869, 23.12], [6.98, 2.396, 21.728], [1.727, 2.72, 23.543], [7.112, 0.971, 17.886], [8.721, 2.351, 18.455], [8.313, 8.934, 18.972], [8.588, 6.35, 19.89], [8.731, 7.97, 23.545], [9.299, 5.302, 17.47], [5.229, 10.412, 23.488], [6.94, 5.005, 19.373], [10.48, 7.652, 21.728], [9.155, 8.543, 16.389], [6.93, 3.511, 17.903], [8.727, 10.412, 23.492], [1.925, 7.173, 17.85], [8.731, 1.284, 22.018], [3.48, 9.119, 23.116], [10.255, 5.213, 19.379], [1.729, 7.973, 23.546], [1.344, 2.561, 16.019], [6.233, 2.751, 13.755], [6.981, 10.369, 21.532], [3.479, 7.645, 21.73], [5.29, 6.259, 19.973], [3.532, 0.869, 17.741], [10.3, 0.996, 17.847], [8.598, 7.302, 17.847], [10.479, 2.404, 21.725], [10.421, 3.975, 16.306], [8.61, 1.029, 19.958], [6.98, 7.646, 21.729], [8.726, 5.162, 23.49], [3.7, 5.032, 19.412], [6.836, 6.353, 17.776], [1.779, 5.881, 19.697], [5.23, 2.72, 23.542], [3.476, 5.119, 21.536], [1.725, 1.953, 17.946], [1.395, 7.652, 15.728], [6.977, 5.12, 21.534], [3.478, 2.396, 21.729], [5.227, 5.161, 23.492], [3.478, 3.868, 23.12], [8.731, 2.72, 23.545], [1.727, 1.285, 22.014], [5.248, 9.134, 19.031], [5.23, 7.971, 23.543], [6.98, 3.868, 23.118], [1.729, 5.163, 23.499], [8.745, 0.432, 16.184], [1.514, 5.388, 16.66], [1.943, 1.215, 14.17], [10.473, 9.799, 19.364], [4.065, 9.67, 13.341], [3.265, 3.367, 18.26], [8.84, 2.773, 16.217], [0.03, 0.093, 14.81], [5.445, 2.194, 16.097], [6.941, 3.956, 15.702], [4.684, 2.644, 12.175], [6.872, 0.288, 14.668], [8.758, 6.688, 12.524], [8.438, 8.686, 13.89], [5.308, 7.351, 18.417]]}, "structure_after_r2SCAN": {"cell_angstrom": [10.5, 10.5, 29.0], "elements": "Si O Si Si Si O O O O Si O O Si O O O O O Si O O Si O O Si Si O Si O Si O O O O Si O O Si O Si O O O Si Si O Si Si Si O Si O O O Si O O O O O O O O Si O O O O O Si O O O Hf Hf Hf Hf Hf Hf O Hf O Hf O O O O O Hf Hf O O O O Hf O O O Hf O O O O O Hf O O O O Hf Hf Hf Hf O O O O O O O O Hf O Hf O O O Hf O O O O Hf O O O O Hf O Hf O O Hf O Ca O Ca Ca Li O O O O Ca Ca O Ca O Li", "tags": "111101100011101111100011001001100010010001111001001111000110010000110111121221211111212122211222211112121211212212112211112112211122112222221222111111111111111", "positions_angstrom": [[1.162, 5.712, 15.483], [0.225, 10.061, 11.655], [5.644, 8.825, 11.245], [2.614, 7.897, 9.607], [8.864, 7.868, 6.612], [10.265, 2.137, 12.122], [1.004, 4.578, 12.095], [5.533, 2.681, 6.95], [7.373, 4.471, 6.31], [2.384, 2.802, 9.166], [2.234, 5.458, 14.321], [9.32, 4.135, 10.622], [5.098, 5.967, 11.843], [10.433, 10.126, 8.841], [3.21, 9.401, 9.414], [8.936, 1.102, 10.149], [8.997, 7.923, 10.779], [3.321, 1.66, 9.976], [7.949, 7.557, 9.674], [9.747, 3.645, 5.661], [7.304, 3.575, 8.754], [9.928, 2.061, 6.041], [4.648, 7.57, 11.588], [2.659, 2.955, 13.267], [4.35, 5.27, 9.07], [6.373, 3.944, 7.46], [1.891, 7.891, 11.053], [0.784, 9.171, 7.829], [3.167, 4.187, 8.951], [5.663, 1.382, 14.91], [4.384, 0.805, 14.106], [6.188, 0.344, 5.931], [8.029, 0.079, 7.776], [1.421, 7.861, 8.514], [0.168, 3.458, 11.255], [2.064, 2.247, 7.702], [4.922, 0.519, 8.284], [7.508, 9.84, 13.51], [10.311, 8.581, 6.692], [8.949, 4.845, 6.443], [3.718, 6.763, 9.149], [3.782, 5.114, 12.399], [-0.108, 6.827, 18.819], [8.478, 4.599, 9.302], [4.072, 0.228, 9.61], [1.906, 10.106, 7.145], [2.13, 1.106, 6.569], [9.594, 0.704, 11.612], [5.07, 1.144, 6.784], [5.334, 5.141, 7.801], [1.193, 8.82, 12.23], [0.294, 7.769, 13.116], [4.993, 10.317, 10.893], [7.715, 5.931, 9.771], [7.746, 10.481, 6.171], [3.649, 1.097, 5.985], [9.071, 6.394, 5.938], [5.202, 5.1, 10.429], [8.331, 0.378, 12.573], [9.815, 1.931, 7.67], [0.899, 1.515, 5.57], [2.285, 9.559, 13.141], [9.45, 4.824, 8.0], [9.256, 0.728, 8.609], [8.181, 7.773, 8.098], [7.981, 8.925, 5.731], [6.456, 5.919, 12.638], [6.247, 9.213, 12.698], [8.751, 1.072, 5.454], [2.388, 4.51, 13.026], [6.554, 8.368, 10.016], [1.052, 2.977, 10.001], [3.582, 5.981, 18.273], [6.833, 8.672, 23.45], [5.033, 1.897, 18.493], [8.583, 6.088, 22.351], [5.08, 0.836, 22.349], [3.43, 9.785, 19.709], [5.08, 6.086, 22.352], [5.075, 0.672, 20.174], [6.785, 9.79, 19.754], [5.141, 3.347, 19.958], [10.228, 8.396, 14.987], [2.047, 8.546, 18.957], [1.579, 9.967, 23.82], [8.591, 3.425, 20.11], [10.336, 4.679, 21.872], [10.237, 5.043, 15.055], [10.332, 8.675, 23.451], [1.58, 6.086, 22.356], [10.328, 9.929, 21.867], [1.721, 0.594, 20.148], [0.219, 3.086, 18.662], [3.329, 9.924, 21.865], [10.332, 3.422, 23.453], [6.832, 1.949, 22.061], [1.579, 2.273, 23.876], [6.974, 0.545, 18.199], [8.604, 1.93, 18.787], [8.168, 8.532, 19.176], [8.444, 5.941, 20.19], [8.582, 7.524, 23.878], [9.178, 4.891, 17.736], [5.08, 9.965, 23.822], [6.809, 4.586, 19.724], [10.332, 7.205, 22.061], [8.955, 8.06, 16.52], [6.837, 3.074, 18.296], [8.579, 9.965, 23.826], [1.79, 6.764, 18.152], [8.582, 0.837, 22.35], [3.332, 8.672, 23.449], [10.115, 4.81, 19.699], [1.581, 7.526, 23.879], [1.261, 2.15, 16.33], [6.195, 2.706, 14.143], [6.833, 9.922, 21.865], [3.33, 7.198, 22.064], [5.159, 5.828, 20.297], [3.418, 0.457, 18.064], [10.174, 0.575, 18.168], [8.468, 6.887, 18.077], [10.331, 1.957, 22.058], [10.344, 3.57, 16.608], [8.466, 0.591, 20.282], [6.832, 7.199, 22.062], [8.578, 4.715, 23.822], [3.55, 4.614, 19.745], [6.716, 5.88, 18.044], [1.626, 5.484, 20.011], [5.081, 2.273, 23.875], [3.327, 4.672, 21.869], [1.605, 1.532, 18.269], [1.227, 7.28, 15.994], [6.829, 4.673, 21.867], [3.33, 1.95, 22.062], [5.079, 4.714, 23.825], [3.33, 3.421, 23.452], [8.583, 2.273, 23.878], [1.578, 0.838, 22.347], [5.108, 8.708, 19.364], [5.082, 7.524, 23.876], [6.831, 3.421, 23.45], [1.581, 4.716, 23.832], [8.624, 0.02, 16.499], [1.463, 4.991, 16.907], [1.926, 1.02, 14.408], [10.336, 9.384, 19.689], [4.078, 9.6, 13.434], [3.115, 2.951, 18.605], [8.749, 2.377, 16.568], [0.036, -0.282, 15.153], [5.381, 1.883, 16.419], [6.926, 3.77, 16.214], [4.702, 2.552, 12.498], [6.889, 0.178, 14.797], [8.662, 6.653, 12.509], [8.39, 8.59, 13.97], [5.176, 6.919, 18.745]]}, "run_times": ["melt and quench of 2 cells with the learned potential PET-MAD, 64 runs (159 atoms): 1,928 to 5,851 s each on 4 vCPUs (AMD EPYC, Intel Xeon).", "r²SCAN relaxation, 124 runs (159 atoms): 124 to 1,254 s each on 16 vCPUs (AMD EPYC, Intel Xeon).", "HSE06 single point, 4 runs (159 atoms): 362 to 1,818 s each on 16 vCPUs (AMD EPYC, Intel Xeon)."]}